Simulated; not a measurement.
{"formula": "Cs3Ca2At2Br5", "space_group": "I4/mmm", "property": "spin–orbit splittings at the band edges", "method": {"name": "r²SCAN with spin–orbit coupling", "program": "dft", "known_error": "In our tests on 11 semiconductors with no atom heavier than tellurium, r²SCAN's split-off energies were typically 5% under the measured ones (in Carrier and Wei, arXiv:cond-mat/0403409), while its gaps are usually too narrow, and its spin splittings have had only one test against measurement (Sakano et al., arXiv:1205.3005)."}, "notes": ["The bands, and so the gap, were made self-consistent with spin–orbit coupling, with no atom moved.", "The crystal has an inversion, which with time reversal keeps every level twofold, so no band's spins are split.", "The remaining notes are on the crystal's structure and ground state.", "Nearly all the compounds of At from which the hull is built are copies of like elements' compounds, so a missing competing phase is likelier than usual.", "Spin–orbit coupling, left out unless a result names it, is strong in At. In our r²SCAN tests it raised four astatides' formation energies by 0.2 eV per At atom, lowered KAtF₄'s by as much, and narrowed the astatides' gaps by up to 0.9 eV.", "The gap in r²SCAN+rVV10 is typically 20 to 30% too narrow, by our tests.", "With spin–orbit coupling a gap in r²SCAN+rVV10 is usually too narrow, so it needn't be nearer the real one than the gap without."], "values": {"r²SCAN_gap_without_the_coupling_eV": 4.36, "r²SCAN_gap_with_the_coupling_eV": 3.57, "valence_top_at": "Γ", "conduction_bottom_at": "Γ", "valence_spin_splitting_meV": 0, "valence_spin_splitting_coefficient_α_eV_Å": 0, "conduction_spin_splitting_meV": 0, "conduction_spin_splitting_coefficient_α_eV_Å": 0}, "structure": {"cell": {"a": 5.669, "c": 30.47}, "sites": [["Cs", "2a", 0, 0, 0], ["Cs", "4e", 0, 0, 0.1741], ["Ca", "4e", 0, 0, 0.4064], ["At", "4e", 0, 0, 0.3018], ["Br", "2b", 0, 0, 0.5], ["Br", "8g", 0, 0.5, 0.0901]], "relaxed_in": "r²SCAN+rVV10", "starting_structure": "a guess, made by putting other elements into another crystal's structure, with its cell estimated from like compounds, by learned potentials and a fit to DFT's volumes"}, "ground_state": {"method": "r²SCAN+rVV10", "program": "dft", "energy_above_hull_meV_per_atom": 0, "magnetic_order": "none"}, "notes_on_the_results": {"notes": ["Without the coupling, neither edge is a threefold level that lies clear of the other bands, so no split-off energy is given."]}, "run_times": {"this_property": ["r²SCAN single point, 2 runs (12 atoms): 13 s (25 k-points) and 26 s (100 k-points) on 4 vCPUs (Intel Xeon).", "r²SCAN single point with band energies, 2 runs (12 atoms, 25 k-points): 25 s (bands at 9 k-points) and 45 s (bands at 26 k-points) on 4 vCPUs (Intel Xeon).", "r²SCAN+SOC single point with band energies (12 atoms, 25 k-points, with a search for the band edges over many further k-points): 4.3 min on 16 vCPUs (Intel Xeon).", "Together these used 76 vCPU-minutes."]}}